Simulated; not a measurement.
{"formula": "EuNbO4", "space_group": "C2/c", "property": "Bader charges", "method": {"name": "r²SCAN, with Bader's analysis of the density", "program": "our DFT code", "known_error": "In our tests on over 100 crystals, our DFT code's and VASP's mean charges of an element differed by 0.01 e in the median, and by about 0.3 e at most, in perchlorates, where our DFT code's match a calculation with all the electrons."}, "notes": ["Sites are numbered by element in the order of the structure's list, and are given only where an element's atoms differ by 0.05 e or more.", "A Bader charge is not an oxidation state: in a salt it's usually smaller, and in an alloy it also counts how the atoms share the space.", "Our own script averages the atoms' charges, and gives any maximum of the density on a bond between two like atoms of a non-metal or metalloid to those atoms.", "The remaining notes are on the crystal's structure and ground state.", "r²SCAN puts Eu's filled 4f levels too high, which narrows the gap of a compound of divalent Eu or closes it, and its volume can be 5% too small. It also binds trivalent Eu too weakly, by about 0.6 eV for each Eu atom beyond its usual error, in our test against measurement.", "Beside the open 4f shell of trivalent Ce, Eu or Yb, the gap in r²SCAN usually opens at the 4f levels, and was 4 to 8 times too narrow in our tests on five oxides.", "r²SCAN can choose the wrong magnetic order, or give one to a crystal that really has none."], "caution": "The crystal's structure or ground state is in some doubt; see the notes after the results.", "structure": {"cell": {"a": 7.168, "b": 11.105, "c": 5.141, "beta": 131.48}, "sites": [["Eu", "4e", 0, 0.1283, 0.25], ["Nb", "4e", 0, 0.6069, 0.25], ["O", "8f", 0.1573, 0.2899, 0.6644], ["O", "8f", 0.2417, 0.4686, 0.1954]], "relaxed_in": "r²SCAN", "starting_structure": "a calculated one from the Materials Project"}, "values": {"mean_charges_e": {"Eu": 2.18, "Nb": 2.79, "O": -1.24}, "charges_of_unlike_sites_e": {"O1": -1.21, "O2": -1.27}, "mean_basin_volumes_Å3": {"Eu": 14.3, "Nb": 9.7, "O": 13.2}}, "ground_state": {"method": "r²SCAN", "program": "our DFT code", "energy_above_hull_meV_per_atom": 0, "magnetic_order": "ferromagnetic", "kind_of_order_is_decided_in_this_method": false}, "notes_on_the_results": {"notes": ["The remaining notes are on the crystal's structure and ground state.", "Its Eu has a moment of about 6 μB, which marks it as trivalent, or nearly so. The real trivalent ion has no moment in its ground state, since its orbital moment, which is left out here, cancels its spin. r²SCAN also puts its one empty majority-spin 4f level at or just above the Fermi level, which closes any real gap or makes it far too narrow.", "The magnetic order is undecided, since the lowest states are too close to rank with confidence.", "The gap depends on the order: in r²SCAN and on the same k-points, another state, with opposed spins and no net moment, has a gap that is 0.21 eV wider."]}, "run_times": {"this_property": ["Our DFT code, r²SCAN single point with Bader charges (12 atoms, 256 k-points, spin-polarised): 40 s on 16 vCPUs (AMD EPYC)."]}}